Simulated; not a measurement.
{"material": "Pmmn Cu₃Sn(100) on Fm-3m ThN(111)", "family": "joints between two conductors", "design": {"substrate": "ThN", "film": "Cu3Sn", "fit": 1}, "method": "One abrupt interface between two stoichiometric slabs in vacuum, at 0 K, with the film strained to the substrate. Indices are on the axes of each space group's standard setting. Each crystal was relaxed beforehand in r²SCAN+rVV10 in VASP. The learned potential PET-MAD ranked its faces and endings, and with D3 chose the arrangement, and but for magnetic metals and some other magnets set the film's thinning and inner displacements and each slab's far face, which DFT holds as they are. r²SCAN+rVV10 in our DFT code (PAW, 480 eV, dipole correction) relaxed up to 6 Å on each side of the interface, and the same atoms of each slab alone, for up to three pairs of endings. The values are those of the pair with the highest work of separation less the cost of its two cuts, which is the potential's less what the bare slabs gain in DFT.", "check_against_measurements": {"summary": "The works were compared with published values for 30 pairs. The 6 pairs of solid elements, whose values rest on estimated surface energies, were 0.27 J/m² off (root mean square), but the 24 of a metal on a carbide, nitride or boride, mostly measured as liquid drops and then raised by 28% (the median by which the solid metals' calculated surface energies exceed their liquids' measured surface tensions), were 1.3 J/m² too high on average, and their differences hardly beat predicting none (1.15 against 1.26 J/m²). The work functions of 41 faces, nearly all of elements, were 0.31 eV off, and 0.11 eV too low on average. Works between other compounds, and the distance, are unchecked. About a fifth of the library was added after this comparison: most of its magnets, ordered alloys and semimetals, every crystal of over 24 atoms, and those with Pr, Nd or a noble gas.", "properties": {"work of separation": {"bar": "missed, with an error in a change of 1.18 J/m², against a bar of 0.45 and 1.44 for predicting no change", "least_change_taken_as_resolved": "1.45 J/m²"}, "contact potential": {"bar": "missed, with an error in a change of 0.41 eV, against a bar of 0.30 and 0.82 for predicting no change", "least_change_taken_as_resolved": "0.45 eV"}}}, "warnings": ["Nothing tests how far the two crystals would react in time, or whether this interface could be grown. Other faces, endings or oxygen contents can give very different values."], "substrate": {"formula": "ThN", "space_group": "Fm-3m", "lattice_lengths_A": [5.16, 5.16, 5.16], "face": "(111)", "cells_in_the_ending": 1, "outer_planes_before_relaxing": "Th, N at 1.5 Å, Th at 3.0 Å", "on_the_relaxed_bare_face": "each element's outermost atom lies at a depth of 0.0 Å for Th and 1.4 Å for N", "bare_work_function_eV": 3.7}, "film": {"formula": "Cu3Sn", "space_group": "Pmmn", "lattice_lengths_A": [4.282, 5.459, 4.757], "face": "(100)", "cells_in_the_ending": 1, "outer_planes_before_relaxing": "Cu₃Sn, Cu₃Sn at 2.1 Å", "on_the_relaxed_bare_face": "each element's outermost atom lies at a depth of 0.0 Å for Sn and 0.3 Å for Cu", "note": "The lattice lengths are the unstrained crystal's, and the bare levels the strained film's.", "bare_work_function_eV": 4.71}, "fit": "4 cells of Cu₃Sn(100) on 9 of ThN(111), with [01-2] along [10-1], in 103.8 Å² and 168 atoms; the film is strained by +0.3% and −0.4% in the plane and +0.2% along its normal", "values": {"work_of_separation_J_per_m2": 2.71, "shortest_distance_across_A": 2.91, "contact_potential_eV": 1.01}, "standard_errors": {}, "definitions": {"work_of_separation_J_per_m2": "The energy to part the interface into two relaxed slabs, with the film still strained.", "shortest_distance_across_A": "The shortest distance between an atom of the substrate and one of the film.", "contact_potential_eV": "The film's work function less the substrate's, on the bare faces that join."}, "search": ["the learned potential PET-MAD, with D3's dispersion, relaxed 32 placings of 2 pairs of endings, and has a work of separation of 2.89 J/m² for this one", "ThN ends, before relaxing and in one cell of its face, in Th, N at 1.5 Å, Th at 3.0 Å", "Cu₃Sn ends, before relaxing and in one cell of its face, in Cu₃Sn, Cu₃Sn at 2.1 Å"], "other_endings": [], "bonding": "shortest distance across 2.91 Å (Cu–Th, the film's atom first); contacts within 1.17 times their covalent radii and 0.7 Å of both atoms' shortest: Cu–Th 21.2 per nm² at 2.91–3.49 Å, Sn–Th 8.7 per nm² at 3.09–3.56 Å", "structure": {"cell_A": [[10.947, 0.0, 0.0], [-5.473, 9.48, 0.0], [0.0, 0.0, 38.4]], "symbols": "N Th N Th N Th N Th N Th N Th N Th N Th N Th N Th N Th N Th N Th N Th N Th N Th N Th N Th N Th N Th N Th N Th N Th N Th N Th N Th N Th N Th N Th N Th N Th N Th N Th N Th N Th N Th Cu Cu Cu Sn Cu Cu Cu Sn Cu Cu Cu Sn Cu Cu Cu Sn Cu Cu Cu Sn Cu Cu Cu Sn Cu Cu Cu Sn Cu Cu Cu Sn Cu Cu Cu Sn Cu Cu Cu Sn Cu Cu Cu Sn Cu Cu Cu Sn Cu Cu Cu Sn Cu Cu Cu Sn Cu Cu Cu Sn Cu Cu Cu Sn Cu Cu Cu Sn Cu Cu Cu Sn Cu Cu Cu Sn Cu Cu Cu Sn Cu Cu Cu Sn Cu Cu Cu Sn Cu Cu Cu Sn Cu Cu Cu Sn", "substrate_atoms": 72, "positions_from_the_learned_potential_A": [[1.82, 1.05, 7.53], [10.94, 0.0, 8.29], [-0.0, 2.11, 10.16], [1.82, 1.05, 11.41], [0.0, 0.0, 12.87], [-0.0, 2.11, 14.41], [1.83, 1.05, 15.85], [10.93, 0.0, 17.29], [-0.01, 4.21, 7.53], [9.12, 3.16, 8.29], [-1.82, 5.27, 10.16], [-0.0, 4.21, 11.41], [9.12, 3.16, 12.87], [-1.83, 5.27, 14.37], [-0.03, 4.2, 15.85], [9.03, 3.22, 17.21], [-1.83, 7.37, 7.53], [7.3, 6.32, 8.29], [-3.65, 8.43, 10.16], [-1.83, 7.37, 11.41], [7.29, 6.32, 12.86], [-3.65, 8.44, 14.38], [-1.81, 7.4, 15.82], [-3.62, 6.38, 17.22], [5.47, 1.05, 7.53], [3.65, 0.0, 8.29], [3.65, 2.11, 10.16], [5.47, 1.05, 11.41], [-1.82, 9.48, 12.87], [3.63, 2.1, 14.38], [5.46, 1.03, 15.82], [-1.82, 9.48, 17.25], [3.64, 4.21, 7.53], [1.82, 3.16, 8.29], [1.82, 5.27, 10.16], [3.65, 4.21, 11.41], [1.82, 3.16, 12.87], [1.82, 5.25, 14.4], [3.64, 4.19, 15.82], [1.81, 3.18, 17.29], [1.82, 7.37, 7.53], [-0.0, 6.32, 8.29], [-0.0, 8.43, 10.16], [1.82, 7.37, 11.41], [0.0, 6.31, 12.86], [0.01, 8.42, 14.39], [1.86, 7.36, 15.81], [0.04, 6.33, 17.24], [9.12, 1.05, 7.53], [7.3, 0.0, 8.29], [7.3, 2.11, 10.16], [9.12, 1.05, 11.41], [1.83, 9.48, 12.86], [7.29, 2.1, 14.37], [9.12, 1.08, 15.84], [1.84, 9.45, 17.24], [7.29, 4.21, 7.53], [5.47, 3.16, 8.29], [5.47, 5.27, 10.16], [7.3, 4.21, 11.41], [5.47, 3.16, 12.86], [5.48, 5.26, 14.38], [7.26, 4.23, 15.82], [5.43, 3.1, 17.23], [5.47, 7.37, 7.53], [3.65, 6.32, 8.29], [3.65, 8.43, 10.16], [5.47, 7.37, 11.41], [3.64, 6.32, 12.86], [3.66, 8.43, 14.4], [5.49, 7.39, 15.82], [3.7, 6.3, 17.23], [0.89, 1.62, 30.52], [-3.4, 8.78, 30.54], [6.22, 6.49, 30.54], [4.84, 8.82, 30.87], [-3.41, 7.26, 28.46], [0.74, 0.05, 28.48], [4.91, 7.27, 28.48], [3.5, 0.11, 28.47], [0.9, 1.61, 26.36], [-3.41, 8.81, 26.34], [6.2, 6.48, 26.34], [4.83, 8.82, 26.31], [-3.5, 7.27, 24.24], [0.78, 0.11, 24.24], [4.87, 7.16, 24.17], [3.53, 0.09, 24.27], [0.89, 1.61, 22.13], [-3.46, 8.74, 22.24], [6.17, 6.42, 22.02], [4.82, 8.82, 22.07], [-3.38, 7.35, 19.94], [0.92, 0.09, 20.02], [5.01, 7.41, 19.77], [3.52, 0.1, 20.31], [7.73, 3.99, 30.52], [8.91, 1.67, 30.54], [2.12, 8.86, 30.54], [6.21, 1.71, 30.87], [8.9, 0.15, 28.46], [7.58, 2.42, 28.48], [6.27, 0.16, 28.48], [-0.6, 2.48, 28.47], [7.74, 3.98, 26.36], [8.91, 1.7, 26.34], [2.09, 8.85, 26.34], [6.2, 1.71, 26.31], [8.83, 0.2, 24.18], [7.67, 2.5, 24.2], [6.29, 0.07, 24.22], [-0.59, 2.47, 24.22], [7.7, 4.0, 21.96], [8.93, 1.74, 22.02], [2.12, 8.84, 22.0], [6.22, 1.71, 22.11], [8.94, 0.15, 19.8], [7.5, 2.29, 19.79], [6.12, 0.14, 19.88], [-0.48, 2.4, 19.9], [-0.48, 8.73, 30.52], [0.7, 6.41, 30.54], [-0.62, 4.12, 30.54], [-2.0, 6.45, 30.87], [0.69, 4.89, 28.46], [-0.63, 7.16, 28.48], [-1.94, 4.9, 28.48], [2.13, 7.22, 28.47], [-0.47, 8.72, 26.36], [0.7, 6.44, 26.34], [-0.65, 4.11, 26.34], [-2.01, 6.45, 26.31], [0.61, 4.92, 24.18], [-0.55, 7.19, 24.22], [-1.96, 4.78, 24.19], [2.16, 7.2, 24.18], [-0.4, 8.68, 22.21], [0.71, 6.41, 22.0], [-0.67, 4.06, 22.02], [-2.0, 6.43, 22.1], [0.72, 4.84, 19.79], [-0.7, 7.3, 19.87], [-1.87, 5.02, 19.78], [2.08, 7.24, 19.84], [3.62, 6.36, 30.52], [4.81, 4.04, 30.54], [3.49, 1.75, 30.54], [2.11, 4.08, 30.87], [4.8, 2.52, 28.46], [3.47, 4.79, 28.48], [2.17, 2.53, 28.48], [6.24, 4.85, 28.47], [3.63, 6.35, 26.36], [4.8, 4.07, 26.34], [3.46, 1.74, 26.34], [2.09, 4.08, 26.31], [4.75, 2.6, 24.24], [3.55, 4.87, 24.18], [2.14, 2.46, 24.24], [6.27, 4.83, 24.21], [3.6, 6.38, 21.93], [4.85, 4.13, 22.03], [3.49, 1.82, 22.25], [2.09, 4.09, 22.07], [4.74, 2.45, 19.96], [3.4, 4.62, 19.77], [2.24, 2.35, 20.02], [6.21, 4.86, 19.83]], "relaxed_positions_A": [[1.82, 1.05, 7.53], [10.94, 0.0, 8.29], [-0.0, 2.11, 10.16], [1.82, 1.05, 11.41], [0.0, 0.0, 12.86], [-0.02, 2.12, 14.42], [1.79, 1.07, 15.91], [10.91, -0.02, 17.33], [-0.01, 4.21, 7.53], [9.12, 3.16, 8.29], [-1.82, 5.27, 10.16], [-0.0, 4.21, 11.41], [9.11, 3.16, 12.85], [-1.83, 5.28, 14.39], [-0.02, 4.22, 15.95], [9.01, 3.23, 17.25], [-1.83, 7.37, 7.53], [7.3, 6.32, 8.29], [-3.65, 8.43, 10.16], [-1.83, 7.37, 11.41], [7.28, 6.35, 12.85], [-3.65, 8.45, 14.41], [-1.82, 7.39, 15.9], [-3.66, 6.42, 17.29], [5.47, 1.05, 7.53], [3.65, 0.0, 8.29], [3.65, 2.11, 10.16], [5.47, 1.05, 11.41], [-1.83, 9.49, 12.85], [3.63, 2.1, 14.41], [5.46, 1.05, 15.89], [-1.84, 9.49, 17.33], [3.64, 4.21, 7.53], [1.82, 3.16, 8.29], [1.82, 5.27, 10.16], [3.65, 4.21, 11.41], [1.82, 3.16, 12.86], [1.8, 5.27, 14.42], [3.64, 4.24, 15.85], [1.82, 3.2, 17.33], [1.82, 7.37, 7.53], [-0.0, 6.32, 8.29], [-0.0, 8.43, 10.16], [1.82, 7.37, 11.41], [0.0, 6.32, 12.85], [-0.02, 8.44, 14.41], [1.84, 7.36, 15.83], [0.02, 6.36, 17.3], [9.12, 1.05, 7.53], [7.3, 0.0, 8.29], [7.3, 2.11, 10.16], [9.12, 1.05, 11.41], [1.82, 9.48, 12.85], [7.28, 2.11, 14.39], [9.1, 1.07, 15.94], [1.8, 9.45, 17.3], [7.29, 4.21, 7.53], [5.47, 3.16, 8.29], [5.47, 5.27, 10.16], [7.3, 4.21, 11.41], [5.44, 3.16, 12.85], [5.47, 5.27, 14.41], [7.24, 4.25, 15.9], [5.39, 3.12, 17.3], [5.47, 7.37, 7.53], [3.65, 6.32, 8.29], [3.65, 8.43, 10.16], [5.47, 7.37, 11.41], [3.64, 6.32, 12.86], [3.64, 8.45, 14.42], [5.45, 7.38, 15.85], [3.68, 6.31, 17.29], [0.91, 1.61, 30.62], [-3.38, 8.76, 30.63], [6.25, 6.48, 30.63], [4.86, 8.8, 30.97], [-3.39, 7.25, 28.56], [0.76, 0.04, 28.58], [4.93, 7.25, 28.58], [3.52, 0.09, 28.57], [0.92, 1.6, 26.46], [-3.38, 8.8, 26.44], [6.22, 6.46, 26.44], [4.85, 8.81, 26.4], [-3.49, 7.25, 24.33], [0.8, 0.08, 24.32], [4.9, 7.15, 24.26], [3.55, 0.07, 24.33], [0.94, 1.58, 22.2], [-3.48, 8.69, 22.32], [6.18, 6.41, 22.09], [4.82, 8.81, 22.13], [-3.34, 7.32, 20.04], [0.95, 0.05, 20.09], [5.06, 7.4, 19.79], [3.53, 0.09, 20.42], [7.75, 3.98, 30.62], [8.93, 1.65, 30.63], [2.14, 8.85, 30.63], [6.23, 1.69, 30.97], [8.93, 0.14, 28.56], [7.6, 2.41, 28.58], [6.29, 0.14, 28.58], [-0.58, 2.46, 28.57], [7.76, 3.97, 26.46], [8.93, 1.69, 26.44], [2.11, 8.83, 26.44], [6.22, 1.7, 26.4], [8.86, 0.19, 24.27], [7.7, 2.47, 24.28], [6.32, 0.06, 24.32], [-0.55, 2.44, 24.3], [7.74, 3.98, 22.03], [8.96, 1.73, 22.07], [2.14, 8.84, 22.1], [6.25, 1.71, 22.19], [8.96, 0.12, 19.85], [7.51, 2.26, 19.82], [6.14, 0.12, 20.01], [-0.44, 2.38, 19.93], [-0.46, 8.72, 30.62], [0.72, 6.39, 30.63], [-0.6, 4.11, 30.63], [-1.98, 6.43, 30.97], [0.72, 4.88, 28.56], [-0.61, 7.15, 28.58], [-1.92, 4.88, 28.58], [2.16, 7.2, 28.57], [-0.45, 8.71, 26.46], [0.72, 6.43, 26.44], [-0.63, 4.09, 26.44], [-1.99, 6.44, 26.4], [0.63, 4.91, 24.27], [-0.52, 7.16, 24.32], [-1.92, 4.76, 24.28], [2.19, 7.18, 24.28], [-0.35, 8.65, 22.29], [0.72, 6.39, 22.1], [-0.66, 4.04, 22.07], [-1.99, 6.4, 22.19], [0.75, 4.84, 19.85], [-0.67, 7.29, 20.0], [-1.84, 5.03, 19.81], [2.08, 7.24, 19.91], [3.64, 6.35, 30.62], [4.83, 4.02, 30.63], [3.51, 1.74, 30.63], [2.13, 4.06, 30.97], [4.82, 2.51, 28.56], [3.5, 4.78, 28.58], [2.19, 2.51, 28.58], [6.26, 4.83, 28.57], [3.65, 6.34, 26.46], [4.83, 4.06, 26.44], [3.48, 1.72, 26.44], [2.11, 4.07, 26.4], [4.76, 2.58, 24.33], [3.58, 4.85, 24.26], [2.17, 2.45, 24.33], [6.3, 4.81, 24.3], [3.62, 6.35, 21.98], [4.85, 4.11, 22.1], [3.52, 1.86, 22.32], [2.09, 4.09, 22.13], [4.78, 2.42, 20.05], [3.43, 4.58, 19.79], [2.27, 2.34, 20.1], [6.23, 4.84, 19.9]], "largest_force_eV_per_A": 0.068}, "run_times": ["structure search with the learned potential PET-MAD and D3 (168 atoms): 318 s on 16 vCPUs (AMD EPYC).", "r²SCAN+rVV10 relaxation of a slab in our DFT code, 3 runs (72 to 168 atoms): 123 to 713 s each on 16 vCPUs (AMD EPYC).", "r²SCAN+rVV10 single point of a slab in our DFT code (168 atoms): 594 s on 60 vCPUs (Intel Xeon).", "r²SCAN+rVV10 single point of a slab in our DFT code, 2 runs (72 to 96 atoms): 113 to 277 s each on 16 vCPUs (AMD EPYC)."]}